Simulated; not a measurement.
{"formula": "Ti5MnRh4", "space_group": "P4/mmm", "property": "electric field gradients and quadrupole couplings", "method": {"name": "r²SCAN", "program": "dft", "known_error": "In our tests on 74 crystals, none a known magnet or with a U, 83 quadrupole couplings lay typically 10% from the measured ones, but small ones can be far off, and in four salts with nearly degenerate d orbitals Fe's Mössbauer splittings were mostly 1.6 to 3 times too large."}, "notes": ["The gradients are for atoms at rest. Vzz is the tensor's principal value of largest size. A coupling is the size of eQVzz/h, for the isotope's tabulated quadrupole moment Q (Stone, IAEA, INDC(NDS)-0833, 2021). A site's number counts its element's sites in the structure's order.", "The gradients are those of the magnetic state, whose order, uneven filling of the orbitals or slight distortion can give a site a gradient or an asymmetry that the structure's symmetry forbids. Where it makes a site's atoms differ, the largest is given. An NQR line leaves out the hyperfine field of that order, which would split it.", "The remaining notes are on the crystal's structure and ground state.", "r²SCAN can give a metal moments that are too large, or that the real one lacks, and can choose the wrong order."], "caution": "Some of these results are doubtful; see the notes after them.", "structure": {"cell": {"a": 2.983, "c": 16.179}, "sites": [["Ti", "1a", 0, 0, 0], ["Ti", "2g", 0, 0, 0.2087], ["Ti", "2g", 0, 0, 0.4119], ["Mn", "1d", 0.5, 0.5, 0.5], ["Rh", "2h", 0.5, 0.5, 0.1128], ["Rh", "2h", 0.5, 0.5, 0.3092]], "relaxed_in": "r²SCAN", "starting_structure": "a calculated one from the Alexandria database"}, "values": {"sites": {"Ti1": {"Vzz_1e21_V_per_m2": -1.21, "asymmetry": 0.0, "isotope": "49Ti", "quadrupole_coupling_size_MHz": 7.22, "highest_NQR_line_MHz": 1.55}, "Ti2": {"Vzz_1e21_V_per_m2": 0.42, "asymmetry": 0.0, "isotope": "49Ti", "quadrupole_coupling_size_MHz": 2.53, "highest_NQR_line_MHz": 0.541}, "Ti3": {"Vzz_1e21_V_per_m2": -0.25, "asymmetry": 0.0, "isotope": "49Ti", "quadrupole_coupling_size_MHz": 1.52, "highest_NQR_line_MHz": 0.325}, "Mn": {"Vzz_1e21_V_per_m2": 3.42, "asymmetry": 0.0, "Vzz_axis": "along c", "isotope": "55Mn", "quadrupole_coupling_size_MHz": 27.3, "highest_NQR_line_MHz": 8.19}, "Rh1": {"Vzz_1e21_V_per_m2": -0.19, "asymmetry": 0.0}, "Rh2": {"Vzz_1e21_V_per_m2": -1.2, "asymmetry": 0.0}}}, "ground_state": {"method": "r²SCAN", "program": "dft", "energy_above_hull_meV_per_atom": 19, "magnetic_order": "antiferromagnetic", "kind_of_order_is_decided_in_this_method": false}, "notes_on_the_results": {"notes": ["By Löwdin's projections, Mn's d orbitals hold 6.06 electrons, and dxy + dx²−y² − (dxz + dyz)/2 − dz² is −0.04, with z along the axis of Vzz. These counts move charge from anions to cations, so they compare only between sites with like neighbours, and to about 0.03 electron. A positive imbalance makes Vzz more positive, but uneven p orbitals, which aren't counted, often outweigh it.", "At Ti1, Ti2, Ti3, Rh1 and Rh2, a coarser mesh of k-points may change the gradient by up to a quarter, or by 0.04 × 10²¹ V/m² where it is small.", "The remaining notes are on the crystal's structure and ground state.", "The magnetic order is undecided, since the lowest states are too close to rank with confidence."]}, "run_times": {"this_property": ["r²SCAN single point with electric field gradients, 2 runs (20 atoms, spin-polarised): 55 s (288 k-points) and 82 s (648 k-points) on 16 vCPUs (AMD EPYC).", "r²SCAN single point (20 atoms, 288 k-points, spin-polarised): 59 s on 16 vCPUs (AMD EPYC).", "Together these used 52 vCPU-minutes."]}}